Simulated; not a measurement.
{"formula": "Cu7V6O19", "space_group": "P-1", "property": "effective masses", "method": {"name": "r²SCAN+U without spin–orbit coupling or phonons, as the bare bands' conductivity masses, averaged over each edge's carriers at 300 K", "program": "The DFT code and BoltzTraP2 26.3.1", "known_error": "We have no test on magnets or on bands as narrow as its electrons' and holes', whose masses depend strongly on the functional and the U, and whose real carriers often hop as small polarons."}, "notes": ["A carrier's mass is the harmonic mean over directions.", "The distance to the next band is the least at one k-point, among the states within 0.1 eV of the edge.", "A density-of-states mass is that of one band with both spins which would hold as many carriers.", "The moments are held in their order, which a real crystal may have lost at 300 K. Another order, even of nearly the same energy, can halve or double a heavy mass.", "Values are capped at 50 mₑ. A heavier mass is only rough, and the interpolation's noise can make it far too light.", "These masses can depend strongly on the U, and with the same U two codes differed by a quarter in one of our tests. Real carriers in such a crystal may hop as small polarons, which are left out.", "Coordinates of k are in the reciprocal axes of the conventional cell.", "The remaining notes are on the crystal's structure and ground state.", "r²SCAN binds monovalent Cu in oxides too weakly against divalent Cu and the metal, by about 0.1 eV for each Cu atom in our test against measurement. So it makes Cu₂O unstable against CuO and Cu, though the real one is stable.", "r²SCAN+U can choose the wrong magnetic order, or give one to a crystal that really has none."], "caution": "Some of these results are doubtful; see the notes after them.", "values": {"electron_mass_mₑ": 17, "electron_masses_by_direction_mₑ": {"at 4° from [111]": 8.2, "at 21° from [11−1]": 23, "at 7° from [1−10]": "over 50"}, "electron_density_of_states_mass_mₑ": 8.9, "effective_density_of_conduction_states_at_300_K_per_cm3": 6.7e+20, "conduction_bottom_at": "zone-boundary point k = (0, 0, 0.5)", "distance_to_the_next_conduction_band_of_its_spin_eV": 0.28, "distance_to_the_conduction_bottom_of_the_other_spin_eV": 0.01, "hole_mass_mₑ": 9.1, "hole_masses_by_direction_mₑ": {"at 6° from [111]": 5.2, "at 25° from [01−1]": 14, "at 21° from a": 15}, "hole_density_of_states_mass_mₑ": 7.4, "effective_density_of_valence_states_at_300_K_per_cm3": 5e+20, "valence_top_at": "near k = (−0.38, 0.07, 0.06)", "distance_to_the_next_valence_band_of_its_spin_eV": 0.0, "distance_to_the_valence_top_of_the_other_spin_eV": 0.01}, "structure": {"cell": {"a": 7.716, "b": 7.744, "c": 12.142, "alpha": 92.61, "beta": 92.71, "gamma": 111.29}, "sites": [["Cu", "1a", 0, 0, 0], ["Cu", "1h", 0.5, 0.5, 0.5], ["Cu", "2i", 0.035, 0.3616, 0.8362], ["Cu", "2i", 0.0774, 0.2804, 0.5888], ["Cu", "2i", 0.2384, 0.7638, 0.5635], ["Cu", "2i", 0.2434, 0.7332, 0.9344], ["Cu", "2i", 0.4211, 0.229, 0.9084], ["Cu", "2i", 0.4632, 0.1568, 0.666], ["V", "2i", 0.045, 0.9375, 0.7576], ["V", "2i", 0.1782, 0.4602, 0.3431], ["V", "2i", 0.2201, 0.3811, 0.0963], ["V", "2i", 0.2901, 0.1089, 0.4033], ["V", "2i", 0.3257, 0.0262, 0.1576], ["V", "2i", 0.446, 0.5818, 0.7402], ["O", "2i", 0.0363, 0.8131, 0.8932], ["O", "2i", 0.0445, 0.9757, 0.3689], ["O", "2i", 0.0545, 0.7406, 0.6727], ["O", "2i", 0.0665, 0.9104, 0.1593], ["O", "2i", 0.1269, 0.6164, 0.4225], ["O", "2i", 0.1448, 0.5224, 0.2039], ["O", "2i", 0.1757, 0.4711, 0.9795], ["O", "2i", 0.2238, 0.4327, 0.7242], ["O", "2i", 0.2412, 0.321, 0.4656], ["O", "2i", 0.2535, 0.2447, 0.2503], ["O", "2i", 0.264, 0.1697, 0.0345], ["O", "2i", 0.2687, 0.0817, 0.7737], ["O", "2i", 0.3296, 0.0263, 0.5233], ["O", "2i", 0.3619, 0.9648, 0.2975], ["O", "2i", 0.3745, 0.8708, 0.0767], ["O", "2i", 0.4395, 0.7725, 0.8303], ["O", "2i", 0.4441, 0.5759, 0.3502], ["O", "2i", 0.4571, 0.7072, 0.6125], ["O", "2i", 0.4619, 0.5152, 0.1348]], "relaxed_in": "r²SCAN+U (U = 1 eV on V)", "starting_structure": "a calculated one from the Open Quantum Materials Database"}, "ground_state": {"method": "r²SCAN+U", "program": "dft", "energy_above_hull_meV_per_atom": 6, "magnetic_order": "ferrimagnetic", "kind_of_order_is_decided_in_this_method": false}, "notes_on_the_results": {"notes": ["Electrons, whose edge lies at the zone-boundary point k = (0, 0, 0.5): 8.22 mₑ at 4° from [111], 22.6 at 21° from [11−1] and 150 at 7° from [1−10], with a harmonic mean of 17.4. Their density-of-states mass, that of one band with both spins which would hold as many carriers as all their valleys do, is 8.93 mₑ. At the edge's own wavevector, the next band of its spin lies 0.41 eV higher. Among the states within 0.1 eV of the edge, that vertical distance falls to about 0.28 eV. The other spin's edge lies about 0.01 eV higher.", "HSE06 puts the valence top at zone-boundary point k = (0.5, −0.5, 0), so the holes' masses may differ from these.", "The gap of these bands, 0.46 eV, is well under HSE06's, 1.68, but HSE06 can overstate the gaps of such compounds, so either may be the nearer.", "The remaining notes are on the crystal's structure and ground state.", "The crystal's relaxation began in space group R-3 with 32 atoms in the primitive cell, and didn't keep that symmetry.", "The magnetic order is undecided, since the states that were compared may fill their orbitals differently. Its opposed Cu moments are equal, as in an antiferromagnet, and it counts as ferrimagnetic only because no symmetry relates their sites.", "Against the structure on which the magnetic orders were first compared, the lowest one's relaxation shifts atoms by up to 0.13 Å.", "The crystal has moments on Cu, which has no U, and in our tests on such compounds the gap in r²SCAN+U was typically a third of HSE06's."]}, "run_times": {"this_property": ["r²SCAN+U single point with band energies, 9 runs (64 atoms, 128 k-points, spin-polarised): from 4.3 min (bands at 46 k-points) to 8.4 min (bands at 151 k-points) on 16 vCPUs (AMD EPYC), summing to 58 min.", "BoltzTraP2, band interpolation and Boltzmann transport (64 atoms, 42 bands, 334 irreducible k-points): 11 s on 4 vCPUs (AMD EPYC).", "Together these used 15 vCPU-hours."]}}